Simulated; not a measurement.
{"formula": "Ba2InReO6", "space_group": "Fm-3m", "property": "a calculation that gave no result", "of": {"calculation": "magnetocrystalline anisotropy", "settings": {"functional": "r2SCAN", "self-consistent": false}}, "method": {"name": "magnetocrystalline anisotropy, for the crystal as relaxed in r²SCAN", "program": "dft"}, "notes": ["The remaining notes are on the crystal's structure and ground state.", "Without a U, r²SCAN can turn an insulating oxide or halide with moments into a metal.", "The magnetic orders were compared without spin–orbit coupling, which is strong on Re, and can change which is lowest.", "r²SCAN can give a metal moments that are too large, or that the real one lacks, and can choose the wrong order."], "caution": "The crystal's structure or ground state is in some doubt; see the notes after the results.", "structure": {"cell": {"a": 8.245}, "sites": [["Ba", "8c", 0.25, 0.25, 0.25], ["In", "4a", 0, 0, 0], ["Re", "4b", 0.5, 0.5, 0.5], ["O", "24e", 0.2609, 0, 0]], "relaxed_in": "r²SCAN", "starting_structure": "a calculated one from the Materials Cloud three-dimensional crystals database, as copied in the data set Massive Atomic Diversity"}, "ground_state": {"method": "r²SCAN", "program": "dft", "energy_above_hull_meV_per_atom": 8, "magnetic_order": "ferromagnetic"}, "notes_on_the_results": {"notes": ["No orbital moments are given, since the spins' response to spin–orbit coupling could not be solved. By its cubic symmetry the crystal has no anisotropy of second order.", "The remaining notes are on the crystal's structure and ground state.", "The Re ions lie on a symmetry axis and, by a rough count from the net moment, may have their d level partly filled. Uniform strains that split it led to no clearly lower state, but no run started from a Jahn–Teller distortion that alternates from ion to ion. So r²SCAN could have missed a gap that needs such a distortion, or an order of the orbitals or charges."]}, "run_times": {"this_calculation": ["r²SCAN single point with force-theorem magnetic anisotropy, stopped by an error (10 atoms, 7×7×7 k-mesh, spin-polarised): 13 s on 16 vCPUs (AMD EPYC)."]}}